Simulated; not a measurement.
{"formula": "BaSrMnS3", "space_group": "Pnma", "property": "electric field gradients and quadrupole couplings", "method": {"name": "r²SCAN+rVV10", "program": "dft", "known_error": "In our tests on 74 crystals, none a known magnet or with a U, 83 quadrupole couplings lay typically 10% from the measured ones, but small ones can be far off, and in four salts with nearly degenerate d orbitals Fe's Mössbauer splittings were mostly 1.6 to 3 times too large."}, "notes": ["The gradients are for atoms at rest. Vzz is the tensor's principal value of largest size. A coupling is the size of eQVzz/h, for the isotope's tabulated quadrupole moment Q (Stone, IAEA, INDC(NDS)-0833, 2021). A site's number counts its element's sites in the structure's order.", "The gradients are those of the magnetic state, whose order, uneven filling of the orbitals or slight distortion can give a site a gradient or an asymmetry that the structure's symmetry forbids. Where it makes a site's atoms differ, the largest is given. An NQR line leaves out the hyperfine field of that order, which would split it.", "The remaining notes are on the crystal's structure and ground state.", "Without a U, the gap in r²SCAN+rVV10 of a compound with moments on an open d shell can be several times too narrow.", "r²SCAN+rVV10 can choose the wrong magnetic order, or give one to a crystal that really has none."], "caution": "Some of these results are doubtful; see the notes after them.", "values": {"sites": {"Ba": {"Vzz_1e21_V_per_m2": -5.37, "asymmetry": 0.41, "isotope": "137Ba", "quadrupole_coupling_size_MHz": 30.7, "highest_NQR_line_MHz": 15.8}, "Sr": {"Vzz_1e21_V_per_m2": -3.02, "asymmetry": 0.86, "isotope": "87Sr", "quadrupole_coupling_size_MHz": 22.2, "highest_NQR_line_MHz": 3.48}, "Mn": {"Vzz_1e21_V_per_m2": 1.54, "asymmetry": 0.67, "Vzz_axis": "at 65° to its shortest bond (to S)", "isotope": "55Mn", "quadrupole_coupling_size_MHz": 12.3, "highest_NQR_line_MHz": 3.43}, "S1": {"Vzz_1e21_V_per_m2": 3.36, "asymmetry": 0.2, "isotope": "33S", "quadrupole_coupling_size_MHz": 5.64, "highest_NQR_line_MHz": 2.84}, "S2": {"Vzz_1e21_V_per_m2": 2.87, "asymmetry": 0.39, "isotope": "33S", "quadrupole_coupling_size_MHz": 4.82, "highest_NQR_line_MHz": 2.47}, "S3": {"Vzz_1e21_V_per_m2": 4.41, "asymmetry": 0.83, "isotope": "33S", "quadrupole_coupling_size_MHz": 7.4, "highest_NQR_line_MHz": 4.1}}}, "structure": {"cell": {"a": 8.711, "b": 4.268, "c": 16.309}, "sites": [["Ba", "4c", 0.0788, 0.25, 0.208], ["Sr", "4c", 0.2482, 0.25, 0.9559], ["Mn", "4c", 0.1234, 0.25, 0.6298], ["S", "4c", 0.1847, 0.25, 0.7741], ["S", "4c", 0.3671, 0.25, 0.5629], ["S", "4c", 0.4999, 0.25, 0.0978]], "relaxed_in": "r²SCAN+rVV10", "starting_structure": "a calculated one from the Open Quantum Materials Database"}, "ground_state": {"method": "r²SCAN+rVV10", "program": "dft", "energy_above_hull_meV_per_atom": 29, "magnetic_order": "antiferromagnetic"}, "notes_on_the_results": {"notes": ["By Löwdin's projections, Mn's d orbitals hold 5.39 electrons, and dxy + dx²−y² − (dxz + dyz)/2 − dz² is +0.02, with z along the axis of Vzz. These counts move charge from anions to cations, so they compare only between sites with like neighbours, and to about 0.03 electron. A positive imbalance makes Vzz more positive, but uneven p orbitals, which aren't counted, often outweigh it.", "Where the asymmetry is near 1, Vzz's sign and axis say little."]}, "run_times": {"this_property": ["r²SCAN+rVV10 single point with electric field gradients (48 atoms, 36 k-points, spin-polarised): 71 s on 16 vCPUs (AMD EPYC).", "r²SCAN+rVV10 single point (48 atoms, 36 k-points, spin-polarised): 1.9 min on 16 vCPUs (AMD EPYC).", "Together these used 50 vCPU-minutes."]}}